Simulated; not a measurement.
{"formula": "NiFe2S4", "space_group": "Fd-3m", "property": "relaxed structure and formation energy", "method": {"name": "r²SCAN", "program": "dft", "known_error": "On magnetic metals in our tests, it missed measured formation enthalpies by 0.08 eV per atom and volumes by 2% on average. Its competing phases and elements may have used any of our builds. Put on one zero, their energies agreed within 0.13 meV per atom in nine of ten, but about one magnetic run in fifty ended in another state."}, "notes": ["A learned potential took the relaxation's first steps, and DFT finished it. No distortion of lower symmetry was looked for, except any that an order of spins or orbitals brings, so the crystal may be unstable against one.", "The hull is built from a list of measured and predicted phases of these elements, in the same method. Most of those were relaxed by a learned potential and then loosely by DFT, which in a few left the potential's cell as it was.", "In our tests the cohesive energies of 22 transition metals missed by 0.4 eV per atom on average, and a compound carries its elements' errors in proportion.", "The states at the Fermi level are averaged over about 0.1 eV.", "Our list of phases has no other structure of this formula, so none was compared.", "Without a U, r²SCAN can turn an insulating sulfide or selenide with moments into a metal, as r²SCAN did GaV₄S₈ in our tests, though most such metals had no gap in HSE06 either.", "r²SCAN can give a metal moments that are too large, or that the real one lacks, and can choose the wrong order."], "structure": {"origin_choice": 2, "cell": {"a": 9.416}, "sites": [["Ni", "8a", 0.125, 0.125, 0.125], ["Fe", "16d", 0.5, 0.5, 0.5], ["S", "32e", 0.2565, 0.2565, 0.2565]], "relaxed_in": "r²SCAN", "before_relaxation": {"source": "a guess, made by putting other elements into another crystal's structure, and relaxing or resizing it with learned potentials", "space_group": "Fd-3m", "origin_choice": 2, "cell": {"a": 9.599}, "sites": [["Ni", "8a", 0.125, 0.125, 0.125], ["Fe", "16d", 0.5, 0.5, 0.5], ["S", "32e", 0.2541, 0.2541, 0.2541]]}}, "values": {"formation_energy_eV_per_atom": -0.471, "energy_above_hull_meV_per_atom": 67, "cohesive_energy_eV_per_atom": 4.16, "band_gap_eV": 0.0, "states_at_fermi_level_per_eV_per_atom": 0.39, "unenhanced_sommerfeld_coefficient_mJ_per_K2_per_mol_of_atoms": 0.91, "density_g_per_cm3": 4.75, "volume_Å3_per_atom": 14.91, "magnetic_order": "antiferromagnetic", "kind_of_order_is_decided_in_this_method": true, "net_moment_μB_per_formula_unit": 0.0, "dimensions_of_bonding": 3, "is_polar": false, "nearest_neighbours_Å": {"Ni–S": 2.15, "Fe–S": 2.29}, "neighbours": {"Ni": "4 S at 2.15 Å [NiS₄ tetrahedron]", "Fe": "6 S at 2.29 Å [FeS₆ octahedron, angles 87 to 93°]", "S": "1 Ni at 2.15 Å and 3 Fe at 2.29 Å"}, "shortest_distances_of_other_pairs_Å": {"Fe–Fe": 3.33, "Ni–Fe": 3.9}, "lowest_mixture_of_other_formulas": [{"formula": "Ni2FeS4", "space_group": "Fd-3m", "share_of_atoms": 0.5, "formation_energy_eV_per_atom": -0.521, "structure_is_from": "the Materials Project"}, {"formula": "Fe4S5", "space_group": "P4/n", "share_of_atoms": 0.429, "formation_energy_eV_per_atom": -0.563, "structure_is_from": "Alexandria"}, {"formula": "FeS2", "space_group": "Pnnm", "share_of_atoms": 0.071, "formation_energy_eV_per_atom": -0.518, "structure_is_from": "the Materials Project"}], "energy_above_that_mixture_meV_per_atom": 67}, "notes_on_the_results": {"notes": ["Through its 4 S, Ni shares corners with 12 Fe. Through its 6 S, Fe shares edges with 6 Fe, and corners with 6 Ni.", "The formation energy is relative to ferromagnetic fcc Ni, ferromagnetic bcc Fe and orthorhombic S₈.", "The FeS₂ in the mixture lies 11 meV per atom below its usual form, which is in space group Pa-3 (COD 7700358).", "The relaxed crystal is itself among the listed phases, one built by analogy with a form of NiCo₂S₄.", "In its magnetic order, a distortion shifts atoms by up to 0.08 Å, which is averaged out in the structure that is given. Before that averaging, Fe has 6 S at 2.25 to 2.34 Å."]}, "run_times": {"relaxation_and_ground_state": ["The learned potential PET-OMat, first guess at the structure, which DFT may not use (14 atoms): 8 s on 4 vCPUs (AMD EPYC).", "r²SCAN single point, 6 runs (14 atoms): from 5 s (6×6×6 k-mesh, light settings) to 16 s (432 k-points, spin-polarised) on 4 vCPUs (AMD EPYC), summing to 62 s.", "r²SCAN single point, 13 runs (spin-polarised): from 9 s (14 atoms, 6×6×6 k-mesh, light settings) to 75 s (28 atoms, 64 k-points, light settings) on 16 vCPUs, summing to 6.0 min.", "r²SCAN relaxation, 3 runs (spin-polarised): from 12 s (14 atoms, 6×6×6 k-mesh, 7 steps) to 64 s (28 atoms, 96 k-points, 7 steps) on 16 vCPUs (AMD EPYC), summing to 96 s.", "r²SCAN single point, 3 runs (14 atoms, spin-polarised, light settings): from 25 s (6×6×6 k-mesh) to 26 s (128 k-points) on 4 vCPUs (AMD EPYC), summing to 77 s.", "r²SCAN single point with band energies (28 atoms, 216 k-points, bands at 78 k-points, spin-polarised): 1.8 min on 16 vCPUs (AMD EPYC).", "Together these used 2.7 vCPU-hours."]}}